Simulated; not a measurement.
{"property": "formation energy and charge levels of a defect in a 2D semiconductor or insulator", "host": "monolayer WS₂ (2H) under 2% biaxial tension", "formula": "WS2", "defect": "F on a site of S", "symbol": "F_S", "series": ["Atoms on a site of S, in monolayer WS₂ under 2% biaxial tension, with what is put in changing", "F_S in monolayer WS₂, with the biaxial strain changing"], "method": "Plane-wave PAW DFT in our DFT code, on a free-standing monolayer that repeats only in its plane, with no symmetry and no vibrations. r²SCAN+rVV10 made 70 rough relaxations in a cell of 48 sites at one k-point, from different sites, remade bonds, random moves and net spins, and from the lowest neutral shapes among 120 relaxations in the learned potential PET-MAD and in another. r²SCAN+rVV10 relaxed the lowest few at each charge in the main cell of 108 sites at Γ, and HSE06, which has no dispersion here, relaxed the lowest few of those, and each charge's shape at the next. r²SCAN+rVV10 also tried HSE06's lowest. rev-vdW-DF2 relaxed only r²SCAN+rVV10's lowest, or failing that HSE06's. Each of these three functionals has its own lattice, which is strained and held. Forces were brought under 0.025 eV/Å. The charges from −2 to +2 were tried. The screened hybrid is a single point on HSE06's structure. It is r²SCAN with a share of exact exchange that follows the sheet's calculated screening, from 6% at short range to 100% at long range. Spin–orbit coupling is only in the values that name it, which are single points with any moment along the normal. Each listed charge's lowest state in the main cell was tested by our DFT code's search for lower electronic states. A charged cell is corrected to a lone defect by our own form of the dielectric-slab correction (after Komsa and others, Phys. Rev. X 4, 031044), with r²SCAN+rVV10's static polarisabilities and the far atoms' potentials.", "lab_check_and_known_error": "This kind missed its lab check for levels, sites and ionisation energies, and passed it for the type of doping. The levels were measured by tunnelling in Mo and W dichalcogenides on substrates, while these sheets are free, and are themselves uncertain by 0.1 to 0.35 eV. With spin–orbit shifts added, HSE06's one-electron levels missed 21 measured depths by 0.30 eV on average (14% of the gap, against a mark of 10%), mostly by being shallower, and ordered 87% of clearly different pairs rightly. Its charge transition levels missed 12 by 0.29 eV (15%), the screened hybrid's by 0.27 (14%), and both ordered only 55% rightly. HSE06 had the measured type of doping in 24 of 26 cases, and the site, shape or spin in 10 of 14, some of them measured on thicker crystals, and two hosts' ionisation energies missed by 3% on average. Before doubtful measurements were set aside those were 25 of 29, 10 of 15 and, for three hosts, 6%. No formation energy was checked against a measurement. In r²SCAN+rVV10, and mostly in Mo and W dichalcogenides, a cell about twice as large moved formation energies and levels by 0.02 eV on average (under 1% of the mean energy or gap), though a shallow carrier's can move by 0.2. In that functional VASP repeated 49 formation energies to 0.02 eV on average (0.7% of their mean size), and 99 levels to under 0.01 eV (0.3% of the gap). In 59 cases from across this kind, a search with three times the starts found an HSE06 state that was over 0.1 eV lower (4% of a typical gap) at 10 of 195 charges, by up to 0.85 eV, though at none in a Mo or W dichalcogenide.", "definitions": "A defect counts as named while its guests stay near their sites and no other atom leaves its own by most of a bond. Other defects of the same atoms, such as swaps, weren't searched in full. Charge transition levels are thermodynamic, between the lowest shapes and spins found at each charge, and include the weakly screened energy of charging a sheet in vacuum. Of the band gaps, only the screened hybrid's and G₀W₀'s have that energy too, so a level just beyond another method's edge (a negative depth) can be inside a free sheet's gap. The screened hybrid's depths can be a few tenths of an eV too large, as its gap is mostly wider than G₀W₀'s and lacks spin–orbit coupling. A substrate or a dielectric would narrow the gap, and make donors and acceptors shallower. A carrier spreads over the cell if its mean weight on the outer half of the atoms is over 60% of that on all. A charge that is only such a carrier isn't counted, and a method that doesn't hold a charge has no value for its levels. A defect that is positive at mid-gap acts as a donor, and one that is negative as an acceptor, while a neutral one may still be a deep trap. There two charges are given where a level lies within 0.1 eV, and a neutral defect's spread carrier counts as given up. The screening length is 2π times the in-plane polarisability. One-electron levels are Kohn–Sham eigenvalues above that method's valence band, aligned by the far atoms with no charge correction. They're among the ten bands on either side of the last filled one, less those that spread over the cell. Without spin or spin–orbit coupling each holds two electrons. HSE06's solid reservoirs have r²SCAN+rVV10's cells, which are scaled to its own minimum unless they hold layers, chains or molecules. In a limit that is rich in one of the host's elements, the monolayer sets the other's, and no further compound is considered. A method in which the monolayer is unstable against its elements has no such limits. Heights count from the bent sheet, and nearest atoms are in Å from the defect's middle, with z along the normal. Moments are Hirshfeld's. A small v is a vacancy.", "notes": ["At the charge +2, r²SCAN+rVV10 didn't hold a further hole at the defect.", "At the charge -2, r²SCAN+rVV10 didn't hold a further electron at the defect.", "In the screened hybrid the charge -1 is stable over less than 0.15 eV, which is within the method's error."], "host_values": {"lattice_constants_Å": {"HSE06": [3.222], "r²SCAN+rVV10": [3.233], "rev-vdW-DF2": [3.237]}, "bonds_in_HSE06_Å": {"W–S": [2.41]}, "band_gap_eV": {"HSE06": 1.87, "screened hybrid": 2.42, "r²SCAN+rVV10": 1.47, "rev-vdW-DF2": 1.45, "r²SCAN+rVV10 with spin–orbit coupling": 1.43}, "valence_band_from_the_vacuum_eV": {"HSE06": -6.02, "screened hybrid": -6.32, "r²SCAN+rVV10": -5.82, "rev-vdW-DF2": -5.87, "r²SCAN+rVV10 with spin–orbit coupling": -5.79}, "static_screening_length_in_r²SCAN+rVV10_Å": 39.2, "formation_energy_eV_per_formula_unit": {"HSE06": -2.7, "r²SCAN+rVV10": -2.51, "rev-vdW-DF2": -2.45}}, "formation_energy_when_neutral_eV": {"from F₂ gas and α-S": {"HSE06": 0.14, "r²SCAN+rVV10": -0.17, "rev-vdW-DF2": 0.02}, "on the two limits": "They are lower bounds, since a guest's own compounds with the host's elements may form first, which can raise them by several eV.", "W-rich, with F from F₂ gas": {"HSE06": -1.21, "r²SCAN+rVV10": -1.43, "rev-vdW-DF2": -1.21}, "S-rich, with F from F₂ gas": {"HSE06": 0.14, "r²SCAN+rVV10": -0.17, "rev-vdW-DF2": 0.02}}, "charge_with_the_Fermi_level_at_mid_gap": {"HSE06": "+1 or 0", "screened hybrid": "+1 or 0", "r²SCAN+rVV10": "+1 or 0", "rev-vdW-DF2": "+1 or 0"}, "charges_stable_within_the_gap": {"HSE06": [1, 0], "screened hybrid": [1, 0, -1]}, "charge_transition_levels": [{"transition": "(+1/0)", "from_the_vacuum_eV": {"HSE06": -5.19, "screened hybrid": -5.16, "r²SCAN+rVV10": -5.15, "rev-vdW-DF2": -5.17, "r²SCAN+rVV10 with spin–orbit coupling": -5.16}, "above_the_valence_band_eV": {"HSE06": 0.84, "screened hybrid": 1.16, "r²SCAN+rVV10": 0.66, "rev-vdW-DF2": 0.69, "r²SCAN+rVV10 with spin–orbit coupling": 0.64}, "below_the_conduction_band_eV": {"HSE06": 1.04, "screened hybrid": 1.26, "r²SCAN+rVV10": 0.81, "rev-vdW-DF2": 0.76, "r²SCAN+rVV10 with spin–orbit coupling": 0.79}}, {"transition": "(0/-1)", "from_the_vacuum_eV": {"HSE06": -3.91, "screened hybrid": -3.92, "r²SCAN+rVV10": -3.97, "rev-vdW-DF2": -4.2, "r²SCAN+rVV10 with spin–orbit coupling": -3.99}, "above_the_valence_band_eV": {"HSE06": 2.12, "screened hybrid": 2.4, "r²SCAN+rVV10": 1.84, "rev-vdW-DF2": 1.66, "r²SCAN+rVV10 with spin–orbit coupling": 1.8}, "below_the_conduction_band_eV": {"HSE06": -0.25, "screened hybrid": 0.02, "r²SCAN+rVV10": -0.37, "rev-vdW-DF2": -0.21, "r²SCAN+rVV10 with spin–orbit coupling": -0.37}}], "agreement_of_the_methods": "HSE06, r²SCAN+rVV10 and rev-vdW-DF2 disagree on the sign of the formation energy from the elements, and span 0.31 eV, or 182% of the largest. HSE06, screened hybrid, r²SCAN+rVV10 and rev-vdW-DF2 agree on its charge at mid-gap, though a level lies close to there. From the vacuum, the 4 functionals' (+1/0) levels span 0.04 eV, or 2% of HSE06's gap. From the vacuum, the 4 functionals' (0/-1) levels span 0.29 eV, or 15% of HSE06's gap.", "states": [{"charge": 1, "method": "HSE06", "net_spin_μB": 0, "structure": "One F lies 0.33 Å inwards from a site of S, with 3 W at 2.23 Å.", "Bader_charges_e": ["F -0.74"], "one_electron_levels_in_the_gap_eV": {"HSE06": [], "r²SCAN+rVV10 with spin–orbit coupling": ["1.26 (×4): empty", "1.42 (×2): empty"]}, "charge_correction_eV": 0.75, "nearest_atoms": ["F 0.00 0.00 1.18", "W 1.61 0.93 -0.05", "W 0.00 -1.86 -0.05", "W -1.61 0.93 -0.05", "S 0.00 0.00 -1.57", "S 1.60 2.75 1.51", "S -1.59 -2.76 1.51", "S -1.60 2.76 1.51", "S 1.59 -2.76 1.51", "S 3.18 0.01 1.51", "S -3.18 0.01 1.51"]}, {"charge": 0, "method": "HSE06", "net_spin_μB": 1, "structure": "One F lies 0.20 Å inwards and 0.39 Å sideways from a site of S, with 2 W at 2.14 Å. From it, that site's other neighbours are 1 W at 2.80 Å.", "largest_moments_μB": ["W 0.73", "F 0.06"], "Bader_charges_e": ["F -0.75"], "one_electron_levels_in_the_gap_eV": {"HSE06": ["0.44: up, filled, 64% on W, 28% on S, 8% on F"], "r²SCAN+rVV10 with spin–orbit coupling": ["0.59: filled"]}, "nearest_atoms": ["F 0.00 0.00 1.32", "W 0.31 -1.66 0.01", "W -1.28 1.10 0.01", "W 2.06 1.19 -0.17", "S 0.35 0.20 -1.51", "S -2.89 0.19 1.54", "S -1.28 -2.60 1.54", "S -1.24 2.95 1.54", "S 1.93 -2.55 1.54", "S 1.96 2.94 1.47", "S 3.53 0.23 1.47", "W -2.88 -1.66 -0.01"]}, {"charge": -1, "method": "HSE06", "net_spin_μB": 0, "structure": "One F lies 0.07 Å inwards and 0.55 Å sideways from a site of S, with 2 W at 2.14 Å. From it, that site's other neighbours are 1 W at 3.01 Å.", "Bader_charges_e": ["F -0.75"], "one_electron_levels_in_the_gap_eV": {"HSE06": ["1.25: filled, 65% on W, 27% on S, 7% on F"], "r²SCAN+rVV10 with spin–orbit coupling": ["1.21 (×2): filled"]}, "charge_correction_eV": 0.77, "nearest_atoms": ["F 0.00 0.00 1.46", "W -0.43 -1.55 0.04", "W 1.12 1.15 0.04", "W -2.17 1.25 -0.22", "S 1.16 -2.53 1.55", "S 2.77 0.26 1.55", "S -0.47 0.27 -1.53", "S 1.07 3.03 1.54", "S -2.09 -2.44 1.55", "S -3.64 0.32 1.44", "S -2.10 2.99 1.44", "W 2.75 -1.59 0.00"], "next_states_found": [{"higher_by_eV": {"HSE06": 0.04}, "net_spin_μB": 0, "structure": "One F lies 0.52 Å sideways from a site of S, with 1 W at 2.01 Å. From it, that site's other neighbours are 2 W at 2.80 Å. Its moments are opposed (a broken-symmetry state), so this isn't a true gap between multiplets."}, {"higher_by_eV": {"HSE06": 0.05}, "net_spin_μB": 2, "structure": "One F lies 0.46 Å sideways from a site of S, with 1 W at 2.02 Å. From it, that site's other neighbours are 2 W at 2.75 Å."}]}], "run_times": ["r²SCAN+rVV10 single point in our DFT code (48 atoms): 14 s on 4 vCPUs (AMD EPYC).", "r²SCAN+rVV10 rough relaxations of the search, up to eight in turn, in our DFT code, 19 runs (48 atoms): 43 to 1,653 s each on 4 vCPUs (AMD EPYC 9755).", "relaxations with a learned potential, and not DFT (48 atoms): 2 s on one shared H100.", "relaxations with the learned potential PET-MAD, and not DFT (48 atoms): 106 s on 16 vCPUs (AMD EPYC).", "r²SCAN+rVV10 single point in our DFT code, 5 runs (108 atoms): 60 to 159 s each on 16 vCPUs (Intel Xeon, Intel Xeon 6975P-C, Intel Xeon Platinum 8488C).", "r²SCAN+rVV10 relaxation in our DFT code, 11 runs (108 atoms): 67 to 959 s each on 16 vCPUs (AMD EPYC 9755, Intel Xeon 6975P-C, Intel Xeon Platinum 8488C).", "HSE06 single point in our DFT code (108 atoms): 10 s on one H200.", "HSE06 relaxation in our DFT code, 9 runs (108 atoms): 12 to 28 s each on one H100.", "HSE06 search for a lower electronic state in our DFT code, 4 runs (108 atoms): 37 to 81 s each on one H100.", "r²SCAN+rVV10 search for a lower electronic state in our DFT code, 3 runs (108 atoms): 427 to 666 s each on 16 vCPUs (AMD EPYC 9755, Intel Xeon 6975P-C, Intel Xeon Platinum 8488C).", "screened hybrid single point in our DFT code (108 atoms): 886 s on 16 vCPUs (AMD EPYC 9755).", "screened hybrid single point with a search for a lower electronic state in our DFT code, 3 runs (108 atoms): 39 to 86 s each on one H100.", "rev-vdW-DF2 single point in our DFT code (108 atoms): 44 s on 16 vCPUs (Intel Xeon).", "rev-vdW-DF2 relaxation with a search for a lower electronic state in our DFT code, 3 runs (108 atoms): 120 to 336 s each on 16 vCPUs (Intel Xeon 6975P-C, Intel Xeon Platinum 8488C).", "r²SCAN+rVV10 spin–orbit single point in our DFT code (108 atoms): 17 s on one H100.", "r²SCAN+rVV10 spin–orbit single point with a search for a lower electronic state in our DFT code, 3 runs (108 atoms): 18 to 37 s each on one H100."]}